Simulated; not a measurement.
{"formula": "SrLaMnSbO6", "space_group": "Pc", "property": "band gap and magnetic moments under pressure", "method": {"name": "r²SCAN+U (U = 1.7 eV on Mn), from cells of slightly less and more volume with the shape and atoms relaxed, at 0 K", "program": "dft", "known_error": "In our tests of r²SCAN on nine mostly stiff crystals without moments, the gap's dE/d ln V was on average 1.0 eV from the measured one and its dE/dP 7 meV per GPa, though a soft crystal's error per GPa can be many times that, and those tests say nothing of a magnet's slopes."}, "notes": ["The slopes leave out spin–orbit coupling, which can change them.", "The remaining notes are on the crystal's structure and ground state.", "In our tests on oxides of divalent Mn or Ni, the gap in r²SCAN with a U was mostly too narrow, by up to 1.8 eV.", "r²SCAN+U can choose the wrong magnetic order, or give one to a crystal that really has none."], "caution": "Some of these results are doubtful; see the notes after them.", "values": {"gap_slope_with_pressure_meV_per_GPa": -0.7, "gap_slope_with_log_volume_eV": 0.1, "least_direct_gap_slope_with_log_volume_eV": 0.15, "log_moment_slope_with_log_volume": 0.07, "hydrostatic_bulk_modulus_GPa": 142}, "structure": {"cell": {"a": 5.692, "b": 5.775, "c": 9.881, "beta": 125.2}, "sites": [["Sr", "2a", 0, 0.2154, 0], ["La", "2a", 0.4805, 0.295, 0.4988], ["Mn", "2a", 0.2421, 0.2454, 0.7503], ["Sb", "2a", 0.743, 0.2477, 0.2506], ["O", "2a", 0.0711, 0.054, 0.296], ["O", "2a", 0.4305, 0.4549, 0.212], ["O", "2a", 0.5061, 0.035, 0.7034], ["O", "2a", 0.5781, 0.2781, 0.0113], ["O", "2a", 0.8904, 0.2282, 0.4892], ["O", "2a", 0.9936, 0.4789, 0.7959]], "relaxed_in": "r²SCAN+U (U = 1.7 eV on Mn)", "starting_structure": "a calculated one from the Materials Project"}, "ground_state": {"method": "r²SCAN+U", "program": "dft", "energy_above_hull_meV_per_atom": 0, "band_gap_eV": 2.54, "band_gap_with_spin_orbit_eV": 2.54, "magnetic_order": "antiferromagnetic"}, "notes_on_the_results": {"notes": ["With 2% less and more volume (steps of 0.02 in ln V), and the shape and atoms relaxed, in the same magnetic order, the pressure changes by +2.98 and −2.71 GPa, which is a bulk modulus of 142 GPa. Each 1% of volume changes a by 0.27%, b by 0.40% and c by 0.31%, and the angles too.", "The r²SCAN+U gap changes by −1 meV when squeezed and by +3 meV when stretched, so dE/d ln V is 0.10 eV and dE/dP is −0.7 meV per GPa. The two sides differ, so that slope is rough.", "The least direct gap changes by −2 meV when squeezed and by +4 meV when stretched, so its dE/d ln V is 0.15 eV and its dE/dP is −1.1 meV per GPa.", "The integral of the spin density's size, which is 0.50 μB per atom, changes by −0.14% when squeezed and by +0.13% when stretched, so d ln m/d ln V is 0.07.", "A slope of under 1 eV in the volume is within the method's error, so even its sign is unsure."]}, "run_times": {"this_property": ["r²SCAN+U relaxation in a fixed cell, 7 runs (40 atoms, 75 k-points, spin-polarised): from 1.9 min (3 steps) to 3.2 min (5 steps) on 16 vCPUs (AMD EPYC), summing to 19 min.", "r²SCAN+U single point with band energies, 3 runs (40 atoms, 75 k-points, spin-polarised): from 1.8 min (bands at 37 k-points) to 2.0 min (bands at 26 k-points) on 16 vCPUs (AMD EPYC), summing to 5.8 min.", "Together these used 6.5 vCPU-hours."]}}